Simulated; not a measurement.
{"formula": "KEu(SO4)F", "space_group": "P-1", "property": "relaxed structure and formation energy", "method": {"name": "r²SCAN", "program": "dft", "known_error": "On oxides and halides in our tests, it missed measured formation enthalpies by 0.07 eV per atom and volumes by 1% on average. Its competing phases and elements may have used any of our builds. Put on one zero, their energies agreed within 0.13 meV per atom in nine of ten, but about one magnetic run in fifty ended in another state."}, "notes": ["The hull is built from a list of measured and predicted phases of these elements, in the same method. Most of those were relaxed by a learned potential and then loosely by DFT, which in a few left the potential's cell as it was.", "A label such as O1 counts that element's sites, in the structure's order.", "Our list of phases has no other structure of this formula, so none was compared.", "r²SCAN can make the volume of a compound of divalent Eu 5% too small.", "r²SCAN can choose the wrong magnetic order, or give one to a crystal that really has none."], "caution": "Some of these results are doubtful; see the notes after them.", "structure": {"cell": {"a": 5.265, "b": 7.218, "c": 7.518, "alpha": 111.96, "beta": 91.46, "gamma": 111.07}, "sites": [["K", "2i", 0.198, 0.3577, 0.1222], ["Eu", "2i", 0.4408, 0.9353, 0.7192], ["S", "2i", 0.1399, 0.3154, 0.63], ["O", "2i", 0.1604, 0.2273, 0.4217], ["O", "2i", 0.1589, 0.7679, 0.3529], ["O", "2i", 0.2498, 0.5567, 0.7147], ["O", "2i", 0.3003, 0.2508, 0.7428], ["F", "2i", 0.2486, 0.9857, 0.0062]], "relaxed_in": "r²SCAN", "before_relaxation": {"source": "a calculated one from the Open Quantum Materials Database", "space_group": "P-1", "cell": {"a": 5.117, "b": 7.015, "c": 7.142, "alpha": 111.76, "beta": 92.67, "gamma": 110.57}, "sites": [["K", "2i", 0.1852, 0.3589, 0.114], ["Eu", "2i", 0.4457, 0.9356, 0.7188], ["S", "2i", 0.1458, 0.3115, 0.6227], ["O", "2i", 0.1354, 0.2006, 0.3998], ["O", "2i", 0.1527, 0.7648, 0.341], ["O", "2i", 0.261, 0.5583, 0.6948], ["O", "2i", 0.3293, 0.2553, 0.742], ["F", "2i", 0.2539, 0.99, 0.0013]]}}, "values": {"formation_energy_eV_per_atom": -2.506, "energy_above_hull_meV_per_atom": 68, "cohesive_energy_eV_per_atom": 4.78, "band_gap_eV": 0.96, "gap_is_direct": true, "least_direct_gap_eV": 0.96, "density_g_per_cm3": 4.18, "volume_Å3_per_atom": 15.19, "magnetic_order": "ferromagnetic", "kind_of_order_is_decided_in_this_method": false, "net_moment_μB_per_formula_unit": 7.0, "dimensions_of_bonding": 3, "is_polar": false, "nearest_neighbours_Å": {"S–O": 1.48, "Eu–F": 2.35, "K–F": 2.55}, "neighbours": {"K": "2 F at 2.55 and 2.61 Å and 6 O at 2.73 to 2.90 Å", "Eu": "2 F at 2.35 and 2.37 Å and 6 O at 2.54 to 2.96 Å", "S": "4 O (3 at 1.48 and 1 at 1.50 Å)", "O1 and O2": "1 S at 1.48 to 1.50 Å, 1 K at 2.73 to 2.90 Å and 2 Eu at 2.65 to 2.96 Å", "O3 and O4": "1 S at 1.48 Å, 1 Eu at 2.54 to 2.58 Å and 2 K at 2.78 to 2.89 Å", "F": "2 Eu at 2.35 and 2.37 Å and 2 K at 2.55 and 2.61 Å"}, "shortest_distances_of_other_pairs_Å": {"Eu–Eu": 3.76, "K–Eu": 3.76}, "lowest_mixture_of_other_formulas": [{"formula": "K2SO4", "space_group": "Pnma", "share_of_atoms": 0.438, "formation_energy_eV_per_atom": -2.047, "structure_is_from": "the Materials Project"}, {"formula": "EuSO4", "space_group": "Pnma", "share_of_atoms": 0.346, "formation_energy_eV_per_atom": -2.354, "structure_is_from": "the Materials Project"}, {"formula": "Eu5F12", "space_group": "I4/m", "share_of_atoms": 0.164, "formation_energy_eV_per_atom": -4.224, "structure_is_from": "our own calculations"}, {"formula": "EuOF", "space_group": "R-3m", "share_of_atoms": 0.029, "formation_energy_eV_per_atom": -3.626, "structure_is_from": "the Materials Project"}, {"formula": "Eu2O2S", "space_group": "P-3m1", "share_of_atoms": 0.024, "formation_energy_eV_per_atom": -2.841, "structure_is_from": "the Materials Project"}], "energy_above_that_mixture_meV_per_atom": 68}, "notes_on_the_results": {"notes": ["DFT reaches this structure both by itself and after a learned potential has taken the relaxation's first steps. No distortion of lower symmetry was looked for, except any that an order of spins or orbitals brings, so the crystal may be unstable against one.", "Through its 6 O and 2 F, Eu shares edges with 2 Eu and 1 S, and corners with 2 Eu and 4 S. Through its 4 O, S shares an edge with 1 Eu, and corners with 4 Eu. That count leaves out K.", "The formation energy is relative to bcc K, distorted bcc Eu (antiferromagnetic in r²SCAN), orthorhombic S₈, O₂ molecules and F₂ molecules.", "The magnetic order is undecided, since the lowest states are too close to rank with confidence.", "The gap depends on the order: in r²SCAN and on the same k-points, another state, with opposed spins and no net moment, has a gap that is 0.10 eV wider.", "The band gap is direct, at Γ. Both edges of the gap belong to the majority spin. The valence bands are as high at the zone-boundary point k = (0, 0.5, 0), to within 0.01 eV. r²SCAN puts europium's filled 4f states too high, so the real gap may be much wider than r²SCAN's. Here k is in the reciprocal axes of the conventional cell."]}, "run_times": {"relaxation_and_ground_state": ["The learned potential PET-OMat, first guess at the structure, which DFT may not use (16 atoms): 14 s on 4 vCPUs (Intel Xeon).", "r²SCAN single point, 24 runs (spin-polarised): from 8 s (16 atoms, 64 k-points, light settings) to 53 s (32 atoms, 32 k-points, light settings) on 16 vCPUs, summing to 9.0 min.", "r²SCAN relaxation, 2 runs (16 atoms, spin-polarised, 7 steps): 29 s (48 k-points) and 47 s (80 k-points) on 16 vCPUs (Intel Xeon).", "r²SCAN single point with band energies, 2 runs (16 atoms, 192 k-points, spin-polarised): 51 s (bands at 30 k-points) and 67 s (bands at 301 k-points) on 16 vCPUs (Intel Xeon).", "Together these used 3.3 vCPU-hours."]}}